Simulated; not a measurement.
{"formula": "C10H13N3O", "space_group": "P-1", "property": "spin–orbit splittings at the band edges", "method": {"name": "r²SCAN with spin–orbit coupling", "program": "dft", "known_error": "In our tests on 11 semiconductors with no atom heavier than tellurium, r²SCAN's split-off energies were typically 5% under the measured ones (in Carrier and Wei, arXiv:cond-mat/0403409), while its gaps are usually too narrow, and its spin splittings have had only one test against measurement (Sakano et al., arXiv:1205.3005)."}, "notes": ["The bands, and so the gap, were made self-consistent with spin–orbit coupling, with no atom moved.", "The crystal has an inversion, which with time reversal keeps every level twofold, so no band's spins are split.", "Coordinates of k are in the reciprocal axes of the conventional cell.", "The remaining notes are on the crystal's structure and ground state.", "In a crystal of molecules, the gap in r²SCAN+rVV10 was typically 35 to 45% narrower than by G₀W₀ in our tests."], "structure": {"cell": {"a": 5.362, "b": 6.066, "c": 15.078, "alpha": 87.69, "beta": 85.57, "gamma": 70.7}, "sites": [["C", "2i", 0.0043, 0.128, 0.1436], ["C", "2i", 0.0183, 0.0085, 0.2359], ["C", "2i", 0.0534, 0.7499, 0.227], ["C", "2i", 0.2133, 0.8715, 0.7036], ["C", "2i", 0.2264, 0.2323, 0.4421], ["C", "2i", 0.2552, 0.0081, 0.0856], ["C", "2i", 0.3054, 0.7462, 0.0785], ["C", "2i", 0.3078, 0.6309, 0.1705], ["C", "2i", 0.4425, 0.242, 0.3866], ["C", "2i", 0.4659, 0.5695, 0.628], ["H", "2i", 0.0238, 0.6862, 0.8499], ["H", "2i", 0.0557, 0.6667, 0.2927], ["H", "2i", 0.1178, 0.266, 0.8044], ["H", "2i", 0.1696, 0.8833, 0.8873], ["H", "2i", 0.1496, 0.7184, 0.0418], ["H", "2i", 0.194, 0.0219, 0.2655], ["H", "2i", 0.244, 0.0904, 0.0195], ["H", "2i", 0.2847, 0.7056, 0.4407], ["H", "2i", 0.3383, 0.4442, 0.1648], ["H", "2i", 0.4243, 0.0341, 0.1151], ["H", "2i", 0.4761, 0.6438, 0.2042], ["H", "2i", 0.4531, 0.2376, 0.6241], ["H", "2i", 0.4927, 0.6641, 0.04], ["O", "2i", 0.2494, 0.6408, 0.6857], ["N", "2i", 0.0447, 0.2296, 0.4887], ["N", "2i", 0.3895, 0.9468, 0.6631], ["N", "2i", 0.4553, 0.6472, 0.4006]], "relaxed_in": "r²SCAN+rVV10", "starting_structure": "a measured one from the Crystallography Open Database"}, "values": {"r²SCAN_gap_without_the_coupling_eV": 3.64, "r²SCAN_gap_with_the_coupling_eV": 3.64, "valence_top_at": "near k = (0.21, −0.37, 0.5)", "conduction_bottom_at": "near k = (0.42, 0.29, 0.5)", "valence_spin_splitting_meV": 0, "valence_spin_splitting_coefficient_α_eV_Å": 0, "conduction_spin_splitting_meV": 0, "conduction_spin_splitting_coefficient_α_eV_Å": 0}, "ground_state": {"method": "r²SCAN+rVV10", "program": "dft", "energy_above_hull_meV_per_atom": 176, "magnetic_order": "none"}, "notes_on_the_results": {"notes": ["Without the coupling, neither edge is a threefold level that lies clear of the other bands, so no split-off energy is given.", "The remaining notes are on the crystal's structure and ground state.", "Its volume ends 5% smaller than in the measured structure from which it began. The calculation leaves out thermal and zero-point expansion."]}, "run_times": {"this_property": ["r²SCAN single point, 2 runs (54 atoms): 8 s (24 k-points) and 16 s (96 k-points) on 16 vCPUs (AMD EPYC).", "r²SCAN single point with band energies, 2 runs (54 atoms, 24 k-points): 19 s (bands at 97 k-points) and 19 s (bands at 60 k-points) on 16 vCPUs (AMD EPYC).", "r²SCAN+SOC single point with band energies (54 atoms, 24 k-points, with a search for the band edges over many further k-points): 12 s on 16 vCPUs (AMD EPYC).", "Together these used 20 vCPU-minutes."]}}